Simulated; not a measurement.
{"formula": "ZnCoCr4O8", "space_group": "F-43m", "property": "piezoelectric response", "method": {"name": "r²SCAN+U (U = 2.3 eV on Co and 1 eV on Cr), from the Berry phases and stresses of strained cells, the Born charges and the vibrations at Γ, at 0 K, with those charges from Berry phases, and with the electronic permittivity in HSE06, in its magnetic order and averaged over that order's domains", "program": "dft", "known_error": "In our tests of r²SCAN on three crystals like wurtzite, d₃₃ was 2 to 20% from the measured one, and a soft crystal's coefficients, or those whose electrons' and atoms' parts largely cancel, can be much further off; none of those tests was on a magnet."}, "notes": ["Perturbation theory here doesn't take r²SCAN with spin, so the electronic permittivity, on which k² and g rest in part, is HSE06's. In our tests HSE06's electronic permittivity was 5% below the measured one in MnO, and 7 to 25% below PBEsol+U's in four oxides.", "The coefficients are the independent ones of one structural domain, in Voigt's notation, with x along a and y in the plane of a and b. e is for a held strain, and d for a free crystal. Both change sign in the inverted crystal.", "The remaining notes are on the crystal's structure and ground state.", "In our tests on oxides, the gap in r²SCAN with a U missed measured ones by 0.5 eV on average, and was about as often too wide as too narrow.", "r²SCAN+U can choose the wrong magnetic order, or give one to a crystal that really has none."], "caution": "Some of these results are doubtful; see the notes after them.", "values": {"largest_longitudinal_e_C_per_m2": 0.03, "largest_longitudinal_d_pC_per_N": 0.1, "largest_shear_d_pC_per_N": 0.2, "size_of_hydrostatic_d_pC_per_N": 0.0, "largest_longitudinal_g_mV_m_per_N": 1.7, "largest_thickness_coupling_k2_percent": 0.0, "largest_shear_thickness_coupling_k2_percent": 0.0, "largest_clamped_film_e31f_C_per_m2": 0.02, "largest_harvesting_figure_GPa": 0.01, "e_C_per_m2": {"e14": -0.02}, "d_pC_per_N": {"d14": -0.2}, "elastic_constants_GPa": {"C11": 276, "C12": 160, "C44": 93.6}}, "structure": {"cell": {"a": 8.339}, "sites": [["Zn", "4a", 0, 0, 0], ["Co", "4c", 0.25, 0.25, 0.25], ["Cr", "16e", 0.625, 0.625, 0.625], ["O", "16e", 0.3867, 0.3867, 0.3867], ["O", "16e", 0.8639, 0.8639, 0.8639]], "relaxed_in": "r²SCAN+U (U = 2.3 eV on Co and 1 eV on Cr)", "starting_structure": "a calculated one from the Materials Project"}, "ground_state": {"method": "r²SCAN+U", "program": "dft", "energy_above_hull_meV_per_atom": 1, "magnetic_order": "antiferromagnetic", "kind_of_order_is_decided_in_this_method": false}, "notes_on_the_results": {"notes": ["The longitudinal e is largest in size along [111], at −0.03 C/m². Of that, −0.03 comes from the electrons with the atoms held, and 0.00 from the atoms' shifts.", "A plate's most nearly longitudinal thickness vibration has a coupling k² of under 0.1%, however the plate is cut. A shear thickness vibration's k² is under 0.1% in any cut.", "In a film that its substrate holds in the plane, the transverse coefficient e₃₁,f, which is the charge on its faces for a stretch in the plane, is up to 0.02 C/m² in size, with the film's normal along (x, y, z) = (0.54, 0.54, 0.65). The harvesting figure e₃₁,f²/ε is under 0.1 GPa.", "In size, the largest longitudinal d is 0.1 pC/N, along [111]. The largest voltage coefficient g of a plate with electrodes on its faces, which is d over the free crystal's permittivity, both along its normal, is 1.7 mV m/N, along [111]. The largest shear coefficient of any cut is 0.2 pC/N in size, with the field along [001], and the shear in the plane normal to the field. The crystal isn't polar, so an equal pressure on all sides gives no polarisation.", "No total e here reaches 0.1 C/m², and two programs' values can differ by 0.02 C/m², so e and the figures that follow from it are rough.", "For comparison, the crystal was relaxed again and calculated wholly in PBEsol, with a U of 3.32 eV on Co and 2.8 eV on Cr. Its volume there is 0.8% smaller. Its gap on the k-mesh is then 2.43 eV. That gives a largest longitudinal e of 0.08 C/m² and d of 0.3 pC/N. That relaxation, and any run in PBEsol with phonons or Berry phases, count in this record's times, but not in its values.", "The remaining notes are on the crystal's structure and ground state.", "The magnetic order is undecided, since the lowest states are too close to rank with confidence.", "The gap depends on the order: in r²SCAN+U and on the same k-points, another state, with a net moment of 3.0 μB per formula unit, has a gap that is 0.35 eV narrower.", "In its magnetic order, a distortion strains the crystal by up to 0.5% and shifts atoms by up to 0.02 Å, which is averaged out in the structure that is given."]}, "run_times": {"this_property": ["r²SCAN+U finite-difference Γ-point phonons with their ground state (28 atoms, 64 k-points, spin-polarised): 22 min on 16 vCPUs (AMD EPYC).", "r²SCAN+U single point with Berry-phase polarisation, 60 runs (28 atoms, 75 k-points, spin-polarised): 18 to 64 s each on 16 vCPUs (AMD EPYC), summing to 41 min.", "HSE06 single point (28 atoms, 18 k-points, spin-polarised): 6.0 min on 16 vCPUs (AMD EPYC).", "HSE06 DFPT permittivity and Born charges with their ground state (28 atoms, 18 k-points, further k-points of its own for the field's response, spin-polarised): 4.8 min on 32 vCPUs (AMD EPYC).", "PBEsol+U single point, 2 runs (28 atoms, 32 k-points, spin-polarised): 25 to 30 s each on 4 vCPUs (AMD EPYC).", "PBEsol+U single point (28 atoms, 192 k-points, spin-polarised): 28 s on 16 vCPUs (AMD EPYC).", "PBEsol+U search for the lowest filling of the orbitals (28 atoms, 15 k-points, spin-polarised, light settings): 92 s on 4 vCPUs (AMD EPYC).", "PBEsol+U relaxation (28 atoms, 32 k-points, spin-polarised, 5 steps): 23 s on 16 vCPUs (AMD EPYC).", "PBEsol+U single point with band energies, 3 runs (28 atoms, 192 k-points, spin-polarised): from 38 s (bands at 43 k-points) to 60 s (bands at 87 k-points) on 16 vCPUs (AMD EPYC), summing to 2.3 min.", "PBEsol+U DFPT Γ-point phonons, permittivity and Born charges with their ground state (28 atoms, 64 k-points, further k-points of its own for the field's response, spin-polarised): 3.5 min on 16 vCPUs (AMD EPYC).", "PBEsol+U single point with Berry-phase polarisation, 9 runs (28 atoms, 75 k-points, spin-polarised): 17 to 31 s each on 16 vCPUs (AMD EPYC), summing to 3.5 min.", "Together these used 24 vCPU-hours."]}}